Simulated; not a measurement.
{"formula": "NiPdAlF6", "space_group": "C2/c", "property": "effective masses", "method": {"name": "r²SCAN+U without spin–orbit coupling or phonons, as the bare bands' conductivity masses, averaged over each edge's carriers at 300 K", "program": "The DFT code and BoltzTraP2 26.3.1"}, "notes": ["A carrier's mass is the harmonic mean over directions.", "The distance to the next band is the least at one k-point, among the states within 0.1 eV of the edge.", "The moments are held in their order, which a real crystal may have lost at 300 K. Another order, even of nearly the same energy, can halve or double a heavy mass.", "Values are capped at 50 mₑ. A heavier mass is only rough, and the interpolation's noise can make it far too light.", "These masses can depend strongly on the U, and with the same U two codes differed by a quarter in one of our tests. Real carriers in such a crystal may hop as small polarons, which are left out.", "The remaining notes are on the crystal's structure and ground state.", "r²SCAN+U can choose the wrong magnetic order, or give one to a crystal that really has none."], "caution": "Some of these results are doubtful; see the notes after them.", "structure": {"cell": {"a": 5.111, "b": 8.846, "c": 10.291, "beta": 95.31}, "sites": [["Ni", "4e", 0, 0.3721, 0.25], ["Pd", "4a", 0, 0, 0], ["Al", "4e", 0, 0.7072, 0.25], ["F", "8f", 0.1493, 0.4464, 0.8495], ["F", "8f", 0.18, 0.1496, 0.8514], ["F", "8f", 0.2273, 0.2197, 0.3465]], "relaxed_in": "r²SCAN+U (U = 2.4 eV on Ni)", "starting_structure": "a calculated one from the Alexandria database"}, "values": {"electron_mass_mₑ": 9.8, "electron_masses_by_direction_mₑ": {"at 21° from [101]": 3.5, "at 16° from [10−1]": "over 50", "along b": "over 50"}, "electron_density_of_states_mass_mₑ": 14, "effective_density_of_conduction_states_at_300_K_per_cm3": 1.3e+21, "distance_to_the_next_conduction_band_of_its_spin_eV": 0.0, "hole_mass_mₑ": "over 50", "hole_masses_by_direction_mₑ": {"at 24° from [101]": "over 50", "at 13° from [10−1]": "over 50", "along b": "over 50"}, "hole_density_of_states_mass_mₑ": 32, "effective_density_of_valence_states_at_300_K_per_cm3": 4.4e+21, "distance_to_the_next_valence_band_of_its_spin_eV": 0.0}, "ground_state": {"method": "r²SCAN+U", "program": "dft", "energy_above_hull_meV_per_atom": 158, "magnetic_order": "antiferromagnetic", "kind_of_order_is_decided_in_this_method": false}, "notes_on_the_results": {"notes": ["Electrons: 3.45 mₑ at 21° from [101], 70 at 16° from [10−1] and over 900 along b, with a harmonic mean of 9.83. Their density-of-states mass, with all bands and valleys, is 13.5 mₑ. At the edge's own wavevector, the next band of its spin lies 0.14 eV higher. Among the states within 0.1 eV of the edge, that vertical distance falls to zero.", "Holes: 78 mₑ at 24° from [101], 280 at 13° from [10−1] and 2700 along b, with a harmonic mean of 180. Their density-of-states mass, with all bands and valleys, is 31.5 mₑ. At the edge's own wavevector, the next band of its spin lies 0.03 eV lower. Among the states within 0.1 eV of the edge, that vertical distance falls to zero.", "The gap of these bands, 1.19 eV, is well under HSE06's, 3.39, but HSE06 can overstate the gaps of such compounds, so either may be the nearer.", "The magnetic cell is twice as large as the crystal's primitive cell. That folds the bands, so the next band can be the same one, brought from another wavevector.", "A check of the slopes at some points suggests that the interpolation makes the holes about 9% too heavy.", "The remaining notes are on the crystal's structure and ground state.", "The crystal's relaxation began in space group P-31c with 18 atoms in the primitive cell, and didn't keep that symmetry.", "The magnetic order is undecided, since the lowest states are too close to rank with confidence.", "The crystal has moments on Pd, which has no U, and in our tests on such compounds the gap in r²SCAN+U was typically a third of HSE06's."], "on_the_method": {"known_error": "We have no test on magnets or on bands as narrow as its electrons' and holes', whose masses depend strongly on the functional and the U, and whose real carriers often hop as small polarons."}}, "run_times": {"this_property": ["r²SCAN+U single point with band energies, 6 runs (36 atoms, 128 k-points, spin-polarised): from 30 s (bands at 1 k-point) to 3.9 min (bands at 320 k-points) on 16 vCPUs (AMD EPYC), summing to 13 min.", "BoltzTraP2, band interpolation and Boltzmann transport (36 atoms, 8 bands, 276 irreducible k-points): 3 s on 4 vCPUs (AMD EPYC).", "Together these used 3.4 vCPU-hours."]}}